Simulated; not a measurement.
{"formula": "FeGe(OH)6", "space_group": "P-1", "property": "relaxed structure and ground state", "method": {"name": "r²SCAN0", "program": "dft", "in_general": "The crystal is relaxed with density functional theory in a plane-wave PAW code, using r²SCAN0, a hybrid of r²SCAN with a quarter of exact exchange, with spin. DFT starts from a learned potential's guess (PET-MAD or PET-OMat) where that lies near the starting structure, and from the starting structure too where the guess goes far. A few collinear magnetic orders are tried wherever a moment survives, and the relaxation keeps the starting symmetry unless such an order lowers it. All this is at 0 K, for perfectly ordered crystals, without zero-point energy, spin–orbit coupling, a Hubbard U or long-range dispersion forces. Here r²SCAN relaxes each crystal first and searches its magnetic orders. r²SCAN0 then relaxes it again on a coarser k-mesh, and its energy is corrected to the usual mesh by the change that r²SCAN shows between the two. In HSE06, where we tested it, that leaves an error of about 2 meV per atom in an insulator, and up to 20 in a metal. Where both functionals give a crystal no moments and a gap of over 0.15 eV, and r²SCAN shows that the coarser mesh displaces its structure, that is corrected in the same way.", "caveats": ["The real crystal is in P4₂/n, with its H disordered. This is an ordered model of it."]}, "structure": {"cell": {"a": 7.413, "b": 7.498, "c": 7.516, "alpha": 90.17, "beta": 90.3, "gamma": 90.12}, "sites": [["Fe", "1a", 0, 0, 0], ["Fe", "1e", 0.5, 0.5, 0], ["Fe", "1f", 0.5, 0, 0.5], ["Fe", "1g", 0, 0.5, 0.5], ["Ge", "1b", 0, 0, 0.5], ["Ge", "1c", 0, 0.5, 0], ["Ge", "1d", 0.5, 0, 0], ["Ge", "1h", 0.5, 0.5, 0.5], ["O", "2i", 0.056, 0.427, 0.7693], ["O", "2i", 0.0713, 0.0708, 0.7296], ["O", "2i", 0.0807, 0.7324, 0.9392], ["O", "2i", 0.0844, 0.7678, 0.5503], ["O", "2i", 0.2315, 0.0629, 0.4201], ["O", "2i", 0.2343, 0.4376, 0.075], ["O", "2i", 0.2662, 0.0803, 0.0572], ["O", "2i", 0.2685, 0.4231, 0.4316], ["O", "2i", 0.4151, 0.5533, 0.731], ["O", "2i", 0.4207, 0.9431, 0.7668], ["O", "2i", 0.431, 0.7703, 0.0698], ["O", "2i", 0.4389, 0.7314, 0.4306], ["H", "2i", 0.0627, 0.2969, 0.7605], ["H", "2i", 0.0918, 0.7374, 0.8109], ["H", "2i", 0.1969, 0.0352, 0.7409], ["H", "2i", 0.2083, 0.762, 0.5097], ["H", "2i", 0.2376, 0.0575, 0.2908], ["H", "2i", 0.2391, 0.4415, 0.2049], ["H", "2i", 0.2614, 0.2107, 0.0555], ["H", "2i", 0.2633, 0.2938, 0.4385], ["H", "2i", 0.2916, 0.5115, 0.7351], ["H", "2i", 0.3036, 0.7593, 0.0385], ["H", "2i", 0.4083, 0.8146, 0.7612], ["H", "2i", 0.4362, 0.7366, 0.3016]], "relaxed_in": "r²SCAN0", "starting_structure": "one from the Crystallography Open Database (Ross et al., American Mineralogist, 1988), to which we added H by geometry", "before_relaxation": {"space_group": "P1", "cell": {"a": 7.488, "b": 7.594, "c": 7.594, "alpha": 90, "beta": 90, "gamma": 90}, "sites": [["Fe", "1a", 0, 0, 0], ["Fe", "1a", 0, 0.5, 0.5], ["Fe", "1a", 0.5, 0, 0.5], ["Fe", "1a", 0.5, 0.5, 0], ["Ge", "1a", 0, 0, 0.5], ["Ge", "1a", 0, 0.5, 0], ["Ge", "1a", 0.5, 0, 0], ["Ge", "1a", 0.5, 0.5, 0.5], ["O", "1a", 0.065, 0.073, 0.268], ["O", "1a", 0.065, 0.427, 0.232], ["O", "1a", 0.083, 0.733, 0.057], ["O", "1a", 0.083, 0.767, 0.443], ["O", "1a", 0.233, 0.063, 0.579], ["O", "1a", 0.233, 0.437, 0.921], ["O", "1a", 0.267, 0.079, 0.937], ["O", "1a", 0.267, 0.421, 0.563], ["O", "1a", 0.417, 0.557, 0.267], ["O", "1a", 0.417, 0.943, 0.233], ["O", "1a", 0.435, 0.732, 0.573], ["O", "1a", 0.435, 0.768, 0.927], ["O", "1a", 0.565, 0.232, 0.073], ["O", "1a", 0.565, 0.268, 0.427], ["O", "1a", 0.583, 0.057, 0.767], ["O", "1a", 0.583, 0.443, 0.733], ["O", "1a", 0.733, 0.579, 0.437], ["O", "1a", 0.733, 0.921, 0.063], ["O", "1a", 0.767, 0.563, 0.079], ["O", "1a", 0.767, 0.937, 0.421], ["O", "1a", 0.917, 0.233, 0.557], ["O", "1a", 0.917, 0.267, 0.943], ["O", "1a", 0.935, 0.573, 0.768], ["O", "1a", 0.935, 0.927, 0.732], ["H", "1a", 0.0227, 0.1965, 0.2717], ["H", "1a", 0.098, 0.7688, 0.3135], ["H", "1a", 0.1963, 0.4359, 0.2196], ["H", "1a", 0.2124, 0.7271, 0.0308], ["H", "1a", 0.216, 0.0491, 0.7075], ["H", "1a", 0.2178, 0.462, 0.7939], ["H", "1a", 0.2824, 0.2997, 0.5176], ["H", "1a", 0.2879, 0.2068, 0.9522], ["H", "1a", 0.2896, 0.9767, 0.2244], ["H", "1a", 0.303, 0.7289, 0.5668], ["H", "1a", 0.4159, 0.6869, 0.2785], ["H", "1a", 0.4747, 0.7769, 0.803], ["H", "1a", 0.5237, 0.2194, 0.1962], ["H", "1a", 0.5886, 0.3134, 0.7201], ["H", "1a", 0.6963, 0.2832, 0.4233], ["H", "1a", 0.7091, 0.021, 0.7825], ["H", "1a", 0.7216, 0.7069, 0.4594], ["H", "1a", 0.726, 0.7974, 0.0222], ["H", "1a", 0.7762, 0.9521, 0.2918], ["H", "1a", 0.7836, 0.5463, 0.2072], ["H", "1a", 0.7914, 0.2798, 0.9815], ["H", "1a", 0.8034, 0.5682, 0.7798], ["H", "1a", 0.9015, 0.2142, 0.6851], ["H", "1a", 0.9726, 0.8023, 0.7243]]}}, "values": {"volume_Å3_per_atom": 7.46, "density_g_per_cm3": 3.67, "formation_energy_eV_per_atom": -1.382, "band_gap_eV": 4.54, "least_direct_gap_eV": 4.65, "magnetic_order": "ferrimagnetic", "net_spin_moment_μB_per_formula_unit": 2.0, "largest_atomic_spin_moment_μB": 3.55}, "notes_on_the_results": {"notes": ["Relaxed FeGe(OH)₆: space group P-1, 56 atoms in the primitive cell, 7.46 Å³ per atom, 3.67 g/cm³", "The crystal began in space group P1 with 56 atoms in the primitive cell, and ended within 0.03 Å of this higher symmetry.", "Neighbours: Fe1, Fe2, Fe3 and Fe4 have 6 O at 2.10 to 2.17 Å [FeO₆ octahedron, angles 84 to 96°]. Ge1, Ge2, Ge3 and Ge4 have 6 O at 1.87 to 1.90 Å [GeO₆ octahedron]. O1, O2, O3, O4, O5, O6, O7, O8, O9, O10, O11 and O12 have 1 H at 0.97 to 0.98 Å, 1 Ge at 1.87 to 1.90 Å and 1 Fe at 2.10 to 2.17 Å (Ge–O–Fe 135 to 140°). H1, H6 and H7 have 1 O at 0.98 Å, and face 1 O at 1.71 to 1.72 Å (O–H···O 172 to 176°). H2, H3, H4, H5, H8, H9, H10, H11 and H12 have 1 O at 0.97 to 0.98 Å, and face 1 O at 1.75 to 1.97 Å (O–H···O 170 to 175°). The shortest Fe–Ge distance is 3.71 Å.", "DFT ends in this structure both from the starting structure and from a learned potential's guess. Those two relaxations were in r²SCAN, from whose result r²SCAN0 went on.", "Formation energy: −1.382 eV per atom, from ferromagnetic bcc Fe (space group Im-3m), Ge (space group Fd-3m), O₂ molecules and H₂ molecules.", "Magnetism: undecided, since a doubled cell would be over our limit of 80 atoms, and so no order that alternates from cell to cell was tried. The results here are for the lowest order that was found without doubling the cell, which is ferrimagnetic, with a net moment of 2.00 μB per formula unit (μ₀M = 0.223 T). There too, the lowest states are too close to rank with confidence. That doubt is from r²SCAN's search. Spins are opposed in all of the Fe1–Fe3 pairs at 5.26 Å and in none of the Fe2–Fe4 pairs at 5.26 Å. The moments within atomic spheres, whose radii are about 0.4 of each atom's shortest bond and so grow with it, are Fe4 3.55, Fe1 −3.53, Fe2 3.53, Fe3 3.54 μB. r²SCAN searched the magnetic orders from nine collinear starts, and its best with opposed spins was then relaxed in r²SCAN0, as were parallel spins. In r²SCAN0 it lies 0.3 meV per Fe below them, which is too little to rank them. The order that can't be ranked against this one has a net moment. In r²SCAN itself, the best order with opposed spins lies 0.6 meV per Fe below parallel spins.", "r²SCAN had relaxed the crystal to 7.53 Å³ per atom.", "The first relaxation, in r²SCAN, raised the symmetry, so r²SCAN0 was also started from the starting structure. That start ended within 4 meV per atom of the first, which is too near to rank them on these k-meshes. The first one's result is given.", "Band gap (r²SCAN0): 4.54 eV, from the top of the valence bands at Γ in the minority spin to the bottom of the conduction bands at Γ in the other. The least direct gap within one spin is 4.65 eV, at Γ. On this structure r²SCAN's gap is 1.13 eV, and its least direct gap within one spin is 1.21 eV."]}, "run_times": {"this_calculation": ["The learned potential PET-OMat, first guess at the structure, which DFT may not use (56 atoms): 25 s on 4 vCPUs (AMD EPYC).", "r²SCAN single point, 33 runs (56 atoms): from 8 s (36 k-points, light settings) to 6.9 min (96 k-points, spin-polarised) on 16 vCPUs, summing to 49 min.", "r²SCAN relaxation, 4 runs (56 atoms, spin-polarised): from 2.4 min (3×3×3 k-mesh, 6 steps) to 5.6 min (48 k-points, 8 steps) on 16 vCPUs, summing to 13 min.", "r²SCAN0 single point, 5 runs (56 atoms, 16 k-points, spin-polarised): 2.4 to 6.6 min each on 16 vCPUs, summing to 24 min.", "PBEsol+U single point, 8 runs (56 atoms, 8 k-points, spin-polarised): 23 to 49 s each on 4 vCPUs, summing to 4.8 min.", "PBEsol+U search for the lowest filling of the orbitals, 4 runs (56 atoms, 8 k-points, spin-polarised, light settings): 3.5 to 6.1 min each on 4 vCPUs, summing to 18 min.", "r²SCAN0 single point, 4 runs (56 atoms, 16 k-points, spin-polarised): 35 min to 1.9 h each on 16 vCPUs (Intel Xeon), summing to 4.5 h.", "r²SCAN0 relaxation, 4 runs (56 atoms, 16 k-points, spin-polarised): from 8.4 min (6 steps) to 27 min (8 steps) on 16 vCPUs, summing to 67 min.", "r²SCAN single point with band energies, 2 runs (56 atoms, 96 k-points, spin-polarised): 6.7 min (bands at 22 k-points) and 7.9 min (bands at 69 k-points) on 16 vCPUs (Intel Xeon).", "Together these used 118 vCPU-hours."]}}